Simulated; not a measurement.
{"material": "amorphous Hf₆₀Al₄₀ oxynitride with 41% N", "nominal_atomic_percent": {"Al": 16.04, "Hf": 24.06, "N": 24.56, "O": 35.34}, "how_its_cells_were_made": "The learned potential PET-MAD-S 1.6 cooled 6 melts of about 99 atoms (starting temperature 3900 to 4300 K) at 85 to 280 K/ps, with its pressure corrected to DFT's, to 45% of their starting temperature, and then to 300 K in a few ps. VASP, in r²SCAN+rVV10 without spin, then relaxed each glass's atoms and volume at 0 K. Springs kept the hot anions from pairing. So fast a quench leaves more disorder than a real glass has, and the composition may really crystallise or unmix.", "cell": "Number 5 of 6. One cell's values scatter about the glass's.", "atoms_in_the_cell": {"Al": 16, "Hf": 23, "N": 24, "O": 34}, "structure": {"method": "A learned potential's quench, last relaxed in r²SCAN+rVV10 by our DFT code.", "cubic_cell_side_angstrom": 10.612, "positions_angstrom": {"Al": [[1.22, 2.09, 4.27], [2.67, 6.41, 2.02], [0.75, 5.82, 9.84], [8.58, 7.27, 0.27], [1.15, 8.76, 8.97], [8.67, 9.18, 8.44], [2.6, 9.37, 1.35], [5.41, 7.72, 2.08], [5.08, 10.03, 10.46], [5.2, 9.05, 4.46], [2.88, 3.72, 9.81], [10.43, 3.19, 8.59], [8.85, 1.96, 2.23], [10.48, 10.06, 0.28], [9.78, 0.33, 4.39], [5.02, 5.05, 0.38]], "Hf": [[3.31, 6.43, 8.04], [9.28, 3.27, 5.64], [5.46, 1.83, 8.37], [0.89, 5.54, 4.89], [0.22, 0.13, 7.08], [6.29, 6.88, 8.45], [8.2, 0.97, 9.88], [2.11, 9.46, 4.27], [5.89, 2.23, 1.4], [6.93, 5.37, 5.82], [4.76, 2.49, 4.85], [7.24, 0.17, 6.34], [2.87, 1.85, 1.72], [9.64, 7.45, 6.37], [7.8, 9.72, 1.99], [2.45, 0.87, 9.07], [4.1, 9.37, 7.21], [7.78, 5.44, 2.77], [0.11, 4.44, 1.77], [8.05, 4.15, 10.44], [10.43, 7.86, 2.85], [3.98, 6.08, 5.11], [2.11, 3.39, 6.96]], "N": [[9.59, 8.62, 1.05], [4.42, 0.12, 8.82], [7.3, 0.15, 8.26], [9.6, 5.66, 10.49], [10.01, 5.85, 2.99], [9.9, 10.34, 9.13], [0.86, 0.29, 5.04], [7.27, 7.17, 1.65], [2.4, 5.38, 6.34], [0.85, 1.86, 7.79], [5.94, 1.75, 6.35], [1.26, 4.37, 8.83], [5.24, 5.85, 6.92], [1.97, 9.85, 7.67], [1.81, 8.04, 2.37], [6.71, 2.45, 9.99], [4.63, 7.99, 8.62], [3.57, 2.68, 8.32], [7.25, 1.18, 2.47], [2.32, 0.12, 2.64], [0.47, 7.78, 4.92], [8.84, 3.69, 1.7], [0.61, 3.51, 5.32], [1.66, 9.87, 10.46]], "O": [[9.58, 5.51, 5.78], [6.92, 6.48, 4.28], [1.46, 3.02, 2.67], [3.35, 7.75, 6.22], [8.92, 9.38, 6.61], [9.42, 2.67, 9.9], [4.45, 7.61, 3.75], [4.35, 8.88, 1.0], [1.64, 5.49, 0.83], [4.51, 2.24, 2.93], [9.4, 0.65, 1.1], [4.47, 0.91, 0.69], [5.98, 9.2, 6.03], [1.95, 2.24, 10.55], [2.5, 5.61, 3.61], [6.84, 10.15, 0.22], [9.96, 1.88, 3.58], [3.87, 5.26, 9.55], [7.79, 3.97, 4.5], [9.15, 9.54, 3.59], [4.04, 3.54, 0.66], [4.38, 6.3, 1.5], [10.31, 7.92, 8.15], [9.0, 3.58, 7.54], [2.87, 2.33, 5.26], [6.15, 9.23, 3.02], [6.47, 5.45, 9.85], [5.13, 4.41, 4.78], [3.87, 10.09, 5.02], [7.73, 6.84, 6.98], [6.41, 4.33, 1.49], [1.79, 7.16, 9.26], [7.84, 7.96, 9.39], [8.98, 1.16, 5.79]]}}, "density": {"method": "The volume that VASP's r²SCAN+rVV10 gave after the learned potential's quench.", "known_error": "It was 4% from the measured density (root mean square) in 45 oxide glasses and dense films.", "g_per_cm3": 7.53}, "thermal_conductivity": {"method": "Calculated by the harmonic theory of Allen and Feldman, in r²SCAN+rVV10 without spin, by our plane-wave PAW DFT code. That relaxed the cell's atoms again at its volume, to 0.003 eV/Å, and found its force constants by perturbation theory, at 500 eV and Γ. They were interpolated to 4×4×4 wavevectors, with the long-ranged forces of the Born charges. A mode's diffusivity sums its couplings to the others by the heat flux, and we gave that sum's delta function a Gaussian's standard deviation of 1.3 meV, which is four spacings of the lower half of the modes. The modes have Bose–Einstein statistics, and the structure is frozen at every temperature. Anharmonicity, the long free paths of sound waves, any electrons' heat and a film's interfaces are left out.", "known_error": "It usually reads low, and it failed its check on films. For about 55 bulk oxide glasses at room temperature, it gave a median 0.8 of the measured value, and 0.65 to 1.1 for eight in ten. About a quarter of those were measured as diffusivities, which we multiplied by our own heat capacities. For 19 oxide and nitride films the median was 0.8 too, but that range was 0.5 to 1.6, and it predicted the changes between one laboratory's films no better than assuming none. In–Zn and In–Ga–Zn oxides read 0.45 to 0.75, and no oxide of Hf or Zr could be checked. Other temperatures are nearly unchecked, and the cold values can be much lower still, as Si₃N₄'s was at 100 K.", "at_300_k_w_per_m_k": 0.746, "along_x_y_and_z_at_300_k_w_per_m_k": [0.759, 0.734, 0.745], "by_temperature_w_per_m_k": {"100 K": 0.327, "150 K": 0.467, "200 K": 0.585, "250 K": 0.677, "300 K": 0.746, "400 K": 0.837, "500 K": 0.89, "600 K": 0.923}}, "dielectric_response": {"method": "Perturbation theory in r²SCAN+rVV10 by our DFT code, on a shifted 2×2×2 mesh, with the ions' part from the harmonic modes at Γ. One soft mode can dominate that part in a cell.", "known_error": "These weren't themselves checked against measurements. In 356 oxide cells both constants were a median 2% above those of a method in VASP, whose static constant erred by about 25% against measured oxides. That one was 1.6 to 1.8 times too high for five of nine films with much La or Zr, and only 0.4 to 0.6 of the four highest measured constants, those of Nb₂O₅, SrTa₂O₆, LaLuO₃ and a bismuth borate.", "electronic_dielectric_constant": 4.86, "static_dielectric_constant": 17.2, "mean_born_charges_e": {"Al": 2.91, "Hf": 4.62, "N": -2.96, "O": -2.4}}, "notes_on_the_results": {"remarks": ["1 of the 6 melts showed Bragg peaks at first, and ended amorphous only when cooled again, faster."]}, "run_times": ["r²SCAN+rVV10 relaxation, perturbation theory with a field and Allen–Feldman sums in our DFT code (97 atoms): 646 s on 16 vCPUs (AMD EPYC)."]}